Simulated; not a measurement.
{"formula": "La4Ir2Sb", "space_group": "Cmcm", "property": "Mössbauer parameters", "of": {"nucleus": "193Ir"}, "method": {"name": "r²SCAN", "program": "our DFT code", "known_error": "In our tests its isomer shifts missed 7 measured ones by 0.12 mm/s on average, of a range of 2.5, but none was in an alloy."}, "notes": ["The parameters are for atoms at rest. They are calculated with harder PAW data than usual. Velocities are for the γ ray of 73 keV. The splitting has the sign of eQVzz, for the ground level's tabulated quadrupole moment Q of +751 mb (Stone, IAEA, INDC(NDS)-0833, 2021).", "The hyperfine field rests on the calculated magnetic order, leaves out its orbital and dipolar parts, which can be as large, and isn't given as a value. It has hardly been tested at this nucleus, and may be several times off.", "The isomer shift is against Ir metal, from the density at the nucleus by a straight line that is fitted to the measured shifts of 7 sites. So few sites make the known error itself unsure, and five of them are complex ions, which we calculated in salts of our own choice. We have compared this nucleus's splitting with measurement in only one oxide, where they agreed.", "Spin–orbit coupling is left out, which can move the gradients at and beside Ir and Sb. In our tests it moved some heavy elements' by next to nothing, and Bi's in Bi₂Se₃ by over half.", "The gradients are those of the magnetic state, whose order, uneven filling of the orbitals or slight distortion can give a site a gradient or an asymmetry that the structure's symmetry forbids.", "In our repeats, our DFT code's and VASP's largest splittings of this nucleus differed by over a quarter in 8 of 34 crystals."], "caution": "The crystal's structure or ground state is in some doubt; see the notes after the results.", "structure": {"cell": {"a": 4.369, "b": 14.005, "c": 13.981}, "sites": [["La", "4a", 0, 0, 0], ["La", "4c", 0, 0.4359, 0.25], ["La", "8f", 0, 0.271, 0.6095], ["Ir", "8f", 0, 0.37, 0.0603], ["Sb", "4c", 0, 0.1064, 0.25]], "relaxed_in": "r²SCAN", "starting_structure": "a calculated one from the Alexandria database"}, "values": {"sites": {"Ir": {"isomer_shift_mm_per_s": 3.54, "contact_hyperfine_field_T": null}}}, "ground_state": {"method": "r²SCAN", "program": "our DFT code", "energy_above_hull_meV_per_atom": 23, "magnetic_order": "ferromagnetic", "kind_of_order_is_decided_in_this_method": false}, "notes_on_the_results": {"notes": ["At Ir the calculation gives a contact hyperfine field of −0.6 T, counted as positive along the crystal's net spin moment.", "By Löwdin's projections, Ir's d orbitals hold 8.15 electrons, and dxy + dx²−y² − (dxz + dyz)/2 − dz² is +0.10, with z along the axis of Vzz. These counts move charge from anions to cations, so they compare only between sites with like neighbours, and to about 0.03 electron. A positive imbalance makes Vzz more positive, but uneven p orbitals, which aren't counted, often outweigh it.", "The remaining notes are on the crystal's structure and ground state.", "Another structure of this formula, one built by analogy with a form of La₄Ir₂Tl, in space group Pnma, lies 16 meV per atom below the crystal.", "The magnetic order is undecided, since a rougher run with opposed spins, which are slight within the atomic spheres, ended near or below parallel spins and wasn't followed up. DFT often gives a metal weak moments that the real one lacks, so this one's may not be real."]}, "run_times": {"this_property": ["Our DFT code, r²SCAN single point with electric field gradients, 2 runs (14 atoms, spin-polarised, 800 eV cutoff): 3.6 min (216 k-points) and 6.2 min (450 k-points) on 16 vCPUs (AMD EPYC).", "Our DFT code, r²SCAN single point, 2 runs (14 atoms, 216 k-points, spin-polarised): 92 s to 1.9 min each on 16 vCPUs (AMD EPYC).", "Together these used 3.5 vCPU-hours."]}}